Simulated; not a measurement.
{"formula": "Hf3C2S", "space_group": "P6_3/mmc", "property": "optical response and colour of a metal", "method": {"name": "r²SCAN", "program": "dft", "known_error": "In our tests on 21 metals, its reflectance near 633 nm missed the measured one by 4 percentage points in the median, but by 19 to 28 in copper, TiN and AuAl₂, and in an earlier test by 38 in VN."}, "notes": ["The spectrum is that of independent particles, without local fields or spin–orbit coupling. The free electrons' damping isn't calculated, but taken as 0.1 eV. The transitions between bands are smeared by 0.1 eV, and their lifetimes, which would smooth peaks and dips, are left out.", "A reflectance is a flat surface's at normal incidence, and the colour is that of its mirror reflection in daylight. They and ε are means over polarisations. The film is free-standing and has that mean ε, and the sunlight is AM1.5G. The sphere is far smaller than the wavelength, and a value for a range is a mean over photon energy.", "The lowest plasmon is taken as the first energy at which ε₁ rises through zero with an ε₂ under 2, or under 5 if that zero is sharp. The strongest peak of energy loss can lie far higher. Over 8 eV ε₁ often grazes zero, so the plasmon can be many eV wide, and another zero could have counted. Its energy hasn't been tested against measurement."], "values": {"unscreened_plasma_energy_of_free_electrons_eV": 3.22, "least_unscreened_plasma_energy_over_polarisations_eV": 2.58, "polarisation_of_plasmon_and_onset": "across c", "lowest_plasmon_eV": 21.27, "interband_onset_eV": null, "reflectance_percent": {"450 nm": 38, "550 nm": 48, "633 nm": 50, "650 nm": 51}, "permittivity_at_633_nm": {"ε1": 0.44, "ε2": 16}, "interband_ε2": {"0.5 eV": 43, "0.75 eV": 44, "1 eV": 31, "1.25 eV": 22, "1.5 eV": 21, "2 eV": 16, "3 eV": 6.1, "5 eV": 8.9}, "colour_CIELAB": {"L*": 75, "a*": -2, "b*": 11, "C*": 11}, "sunlight_absorbed_by_an_opaque_piece_percent": 48, "daylight_through_a_10_nm_film_percent": 31, "width_of_hyperbolic_range_eV": 0.0, "absorption_of_a_small_sphere_in_water_um2_per_um3": {"400 to 700 nm": 21, "700 to 1350 nm": 6.2}, "mean_interband_ε2_from_800_to_2500_nm": 32}, "structure": {"cell": {"a": 3.359, "c": 17.311}, "sites": [["Hf", "2a", 0, 0, 0], ["Hf", "4f", "1/3", "2/3", 0.1438], ["C", "4f", "1/3", "2/3", 0.5792], ["S", "2b", 0, 0, 0.25]], "relaxed_in": "r²SCAN", "starting_structure": "a calculated one from the Open Quantum Materials Database"}, "ground_state": {"method": "r²SCAN", "program": "dft", "energy_above_hull_meV_per_atom": 0, "magnetic_order": "none"}, "notes_on_the_results": {"notes": ["The free electrons' plasma energy is 3.22 eV (3.5 across c and 2.6 along c). The plasmon is given for light polarised across c, where the crystal conducts best. That polarisation's ε₁ first rises through zero at 2.55 eV, but with an ε₂ of 7.1 that is too damped to count as a plasmon. The lowest zero that is sharp, or has little loss, is the plasmon at 21.27 eV.", "Up to 8 eV, the mean ε₂ of the transitions between bands has local peaks of 46 at 0.6 eV and 12 at 4.2 eV. For light polarised across c, the ε₂ of the transitions between bands is already over 1 at 0.3 eV, the lowest energy that is looked at, so no onset is given. A clear window, in which it stays under 1 just above the plasmon, is looked for only where the plasmon lies under 5 eV.", "At 633 nm, by axis, ε is −1.5 + 13i across c and 4.2 + 22i along c. Depending on the polarisation, it reflects 49% across c and 53% along c, a contrast of 3 points by the unrounded values.", "Between 0.5 and 5 eV, a small sphere of it in water absorbs with its most prominent peak at 3.07 eV, where its cross-section for each volume is 27 μm² per μm³ and ε is −2.4 + 7.6i for the polarisation that absorbs most. By 5 eV that cross-section has risen further, to 37. The sphere's plasmon needs ε₁ near −3.5 and a small ε₂.", "From 0.38 eV to 2.39 eV, ε₁ is negative for one polarisation and positive for another, and that is the widest of several such stretches. But to count as hyperbolic it has to be larger in size than ε₂ in both, and no such range is 0.05 eV wide. Within that stretch it comes nearest at 1.08 eV, where ε is −13 + 28i across c and 14 + 27i along c."]}, "run_times": {"this_property": ["r²SCAN single point with independent-particle optics (12 atoms, 507 k-points, 176 bands, k·p interpolation between the k-points): 1.8 min on 4 vCPUs (AMD EPYC)."]}}